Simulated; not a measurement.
{"formula": "Na8SnSi6O18", "space_group": "R-3m", "property": "infrared spectrum", "method": {"name": "r²SCAN, from the harmonic vibrations at Γ and the Born charges", "program": "dft", "known_error": "In our tests of r²SCAN on 200 measured infrared and Raman lines of 41 crystals, half of the frequencies were within 1.6% and nine in ten within 7%, soft ones worst, but no intensity was compared with a measurement."}, "notes": ["By symmetry, the optical modes are 8A1g + 13Eg, seen in Raman spectra alone; 13A2u + 19Eu, seen in infrared spectra alone; and 6A1u + 5A2g, seen in neither.", "Only a few kinds of bond are examined in naming a mode's motion, so it may also stretch others.", "The lines are at their harmonic, transverse frequencies. Stability away from Γ wasn't calculated. Intensities are areas, averaged over directions and for a mole of the formula as it's written. A relative one has the largest as 100, and is null where symmetry forbids the line. Brackets give the direction of the field that is absorbed. Only the main shares of the kinetic energy are given.", "The values leave out spin–orbit coupling.", "The remaining notes are on the crystal's structure and ground state.", "The gap in r²SCAN is typically 20 to 30% too narrow, by our tests."], "values": {"infrared_active_lines": 32, "strongest_line_cm-1": 935, "its_intensity_km_per_mol": 5955, "total_intensity_km_per_mol": 19589, "highest_polar_longitudinal_frequency_cm-1": 1182, "lines": [{"frequency_cm-1": 37, "symmetry": "A2g", "relative_intensity": null, "raman_active": false, "kinetic_energy": "O 82%, Si 18%", "motion": "turns Si₆O₁₈ groups"}, {"frequency_cm-1": 82, "symmetry": "A2g", "relative_intensity": null, "raman_active": false, "kinetic_energy": "O 94%", "motion": "bends Si₆O₁₈ groups"}, {"frequency_cm-1": 84, "symmetry": "Eu (⊥ c)", "relative_intensity": 5, "raman_active": false, "kinetic_energy": "Na 53%, O 44%"}, {"frequency_cm-1": 98, "symmetry": "A1u", "relative_intensity": null, "raman_active": false, "kinetic_energy": "O 79%, Na 18%", "motion": "bends Si₆O₁₈ groups"}, {"frequency_cm-1": 106, "symmetry": "Eu (⊥ c)", "relative_intensity": 3, "raman_active": false, "kinetic_energy": "Na 73%, O 23%"}, {"frequency_cm-1": 108, "symmetry": "A2u (∥ c)", "relative_intensity": 0, "raman_active": false, "kinetic_energy": "Na 99%"}, {"frequency_cm-1": 111, "symmetry": "Eu (⊥ c)", "relative_intensity": 0, "raman_active": false, "kinetic_energy": "Na 57%, O 33%"}, {"frequency_cm-1": 112, "symmetry": "Eg", "relative_intensity": null, "raman_active": true, "kinetic_energy": "O 70%, Si 23%", "motion": "turns Si₆O₁₈ groups"}, {"frequency_cm-1": 138, "symmetry": "A2u (∥ c)", "relative_intensity": 0, "raman_active": false, "kinetic_energy": "Na 83%"}, {"frequency_cm-1": 146, "symmetry": "A1u", "relative_intensity": null, "raman_active": false, "kinetic_energy": "Na 90%"}, {"frequency_cm-1": 148, "symmetry": "A2u (∥ c)", "relative_intensity": 1, "raman_active": false, "kinetic_energy": "Na 61%, Sn 20%, O 19%"}, {"frequency_cm-1": 148, "symmetry": "Eg", "relative_intensity": null, "raman_active": true, "kinetic_energy": "O 78%, Si 18%", "motion": "bends Si₆O₁₈ groups"}, {"frequency_cm-1": 149, "symmetry": "Eu (⊥ c)", "relative_intensity": 2, "raman_active": false, "kinetic_energy": "Na 74%, O 18%"}, {"frequency_cm-1": 165, "symmetry": "Eu (⊥ c)", "relative_intensity": 2, "raman_active": false, "kinetic_energy": "Na 81%, O 15%"}, {"frequency_cm-1": 169, "symmetry": "Eu (⊥ c)", "relative_intensity": 4, "raman_active": false, "kinetic_energy": "Na 83%, O 16%"}, {"frequency_cm-1": 179, "symmetry": "A2u (∥ c)", "relative_intensity": 4, "raman_active": false, "kinetic_energy": "Na 63%, O 29%"}, {"frequency_cm-1": 182, "symmetry": "Eg", "relative_intensity": null, "raman_active": true, "kinetic_energy": "O 72%, Na 25%", "motion": "bends Si₆O₁₈ groups"}, {"frequency_cm-1": 185, "symmetry": "Eu (⊥ c)", "relative_intensity": 2, "raman_active": false, "kinetic_energy": "Na 49%, Sn 29%, O 17%"}, {"frequency_cm-1": 193, "symmetry": "A1u", "relative_intensity": null, "raman_active": false, "kinetic_energy": "Na 85%, O 15%"}, {"frequency_cm-1": 194, "symmetry": "A1g", "relative_intensity": null, "raman_active": true, "kinetic_energy": "Na 70%, O 20%"}, {"frequency_cm-1": 223, "symmetry": "A2u (∥ c)", "relative_intensity": 0, "raman_active": false, "kinetic_energy": "Na 53%, Sn 25%"}, {"frequency_cm-1": 237, "symmetry": "Eu (⊥ c)", "relative_intensity": 1, "raman_active": false, "kinetic_energy": "Na 58%, O 33%"}, {"frequency_cm-1": 250, "symmetry": "Eu (⊥ c)", "relative_intensity": 9, "raman_active": false, "kinetic_energy": "Na 40%, O 34%, Sn 19%"}, {"frequency_cm-1": 260, "symmetry": "A2u (∥ c)", "relative_intensity": 9, "raman_active": false, "kinetic_energy": "Na 46%, O 37%"}, {"frequency_cm-1": 264, "symmetry": "Eg", "relative_intensity": null, "raman_active": true, "kinetic_energy": "Na 59%, O 38%"}, {"frequency_cm-1": 266, "symmetry": "A2g", "relative_intensity": null, "raman_active": false, "kinetic_energy": "O 95%", "motion": "bends Si₆O₁₈ groups"}, {"frequency_cm-1": 268, "symmetry": "A1u", "relative_intensity": null, "raman_active": false, "kinetic_energy": "O 88%", "motion": "bends Si₆O₁₈ groups"}, {"frequency_cm-1": 271, "symmetry": "A1g", "relative_intensity": null, "raman_active": true, "kinetic_energy": "O 61%, Na 27%", "motion": "bends Si₆O₁₈ groups"}, {"frequency_cm-1": 272, "symmetry": "Eu (⊥ c)", "relative_intensity": 2, "raman_active": false, "kinetic_energy": "Na 54%, O 38%"}, {"frequency_cm-1": 275, "symmetry": "A2u (∥ c)", "relative_intensity": 0, "raman_active": false, "kinetic_energy": "Na 62%, O 28%"}, {"frequency_cm-1": 280, "symmetry": "Eg", "relative_intensity": null, "raman_active": true, "kinetic_energy": "O 82%", "motion": "bends Si₆O₁₈ groups"}, {"frequency_cm-1": 287, "symmetry": "Eu (⊥ c)", "relative_intensity": 9, "raman_active": false, "kinetic_energy": "O 53%, Na 37%"}, {"frequency_cm-1": 298, "symmetry": "A1g", "relative_intensity": null, "raman_active": true, "kinetic_energy": "O 83%, Si 15%", "motion": "bends Si₆O₁₈ groups"}, {"frequency_cm-1": 314, "symmetry": "A1u", "relative_intensity": null, "raman_active": false, "kinetic_energy": "O 95%", "motion": "bends Si₆O₁₈ groups"}, {"frequency_cm-1": 326, "symmetry": "Eg", "relative_intensity": null, "raman_active": true, "kinetic_energy": "O 84%, Si 16%", "motion": "bends Si₆O₁₈ groups"}, {"frequency_cm-1": 365, "symmetry": "Eu (⊥ c)", "relative_intensity": 0, "raman_active": false, "kinetic_energy": "O 77%", "motion": "bends Si₆O₁₈ groups"}, {"frequency_cm-1": 391, "symmetry": "Eu (⊥ c)", "relative_intensity": 2, "raman_active": false, "kinetic_energy": "O 80%, Si 15%", "motion": "bends Si₆O₁₈ groups"}, {"frequency_cm-1": 408, "symmetry": "Eg", "relative_intensity": null, "raman_active": true, "kinetic_energy": "O 97%", "motion": "bends Si₆O₁₈ groups"}, {"frequency_cm-1": 418, "symmetry": "A2g", "relative_intensity": null, "raman_active": false, "kinetic_energy": "Si 53%, O 47%", "motion": "bends Si₆O₁₈ groups"}, {"frequency_cm-1": 419, "symmetry": "A2u (∥ c)", "relative_intensity": 0, "raman_active": false, "kinetic_energy": "O 67%, Sn 15%", "motion": "bends Si₆O₁₈ groups"}, {"frequency_cm-1": 430, "symmetry": "A1g", "relative_intensity": null, "raman_active": true, "kinetic_energy": "O 87%", "motion": "bends Si₆O₁₈ groups"}, {"frequency_cm-1": 431, "symmetry": "A2u (∥ c)", "relative_intensity": 12, "raman_active": false, "kinetic_energy": "O 66%, Si 32%", "motion": "bends Si₆O₁₈ groups"}, {"frequency_cm-1": 435, "symmetry": "Eg", "relative_intensity": null, "raman_active": true, "kinetic_energy": "O 66%, Si 34%", "motion": "bends Si₆O₁₈ groups"}, {"frequency_cm-1": 444, "symmetry": "Eu (⊥ c)", "relative_intensity": 31, "raman_active": false, "kinetic_energy": "O 70%, Si 29%", "motion": "bends Si₆O₁₈ groups"}, {"frequency_cm-1": 508, "symmetry": "Eg", "relative_intensity": null, "raman_active": true, "kinetic_energy": "O 69%, Si 30%", "motion": "bends Si₆O₁₈ groups"}, {"frequency_cm-1": 535, "symmetry": "Eu (⊥ c)", "relative_intensity": 3, "raman_active": false, "kinetic_energy": "O 67%, Si 26%", "motion": "bends Si₆O₁₈ groups"}, {"frequency_cm-1": 541, "symmetry": "A2u (∥ c)", "relative_intensity": 9, "raman_active": false, "kinetic_energy": "O 66%, Si 25%", "motion": "bends Si₆O₁₈ groups"}, {"frequency_cm-1": 545, "symmetry": "A1g", "relative_intensity": null, "raman_active": true, "kinetic_energy": "O 74%, Si 25%", "motion": "bends Si₆O₁₈ groups"}, {"frequency_cm-1": 586, "symmetry": "A1g", "relative_intensity": null, "raman_active": true, "kinetic_energy": "Si 57%, O 43%", "motion": "bends Si₆O₁₈ groups"}, {"frequency_cm-1": 607, "symmetry": "Eu (⊥ c)", "relative_intensity": 7, "raman_active": false, "kinetic_energy": "Si 64%, O 33%", "motion": "stretches Si–O"}, {"frequency_cm-1": 678, "symmetry": "Eg", "relative_intensity": null, "raman_active": true, "kinetic_energy": "Si 71%, O 28%", "motion": "stretches Si–O"}, {"frequency_cm-1": 714, "symmetry": "A1u", "relative_intensity": null, "raman_active": false, "kinetic_energy": "Si 85%", "motion": "stretches Si–O"}, {"frequency_cm-1": 900, "symmetry": "Eg", "relative_intensity": null, "raman_active": true, "kinetic_energy": "O 71%, Si 29%", "motion": "stretches Si–O"}, {"frequency_cm-1": 935, "symmetry": "Eu (⊥ c)", "relative_intensity": 100, "raman_active": false, "kinetic_energy": "O 70%, Si 30%", "motion": "stretches Si–O"}, {"frequency_cm-1": 948, "symmetry": "A2u (∥ c)", "relative_intensity": 22, "raman_active": false, "kinetic_energy": "O 83%, Si 17%", "motion": "stretches Si–O"}, {"frequency_cm-1": 969, "symmetry": "A2g", "relative_intensity": null, "raman_active": false, "kinetic_energy": "O 82%, Si 18%", "motion": "stretches Si–O antisymmetrically"}, {"frequency_cm-1": 1034, "symmetry": "Eu (⊥ c)", "relative_intensity": 21, "raman_active": false, "kinetic_energy": "O 83%, Si 17%", "motion": "stretches Si–O antisymmetrically"}, {"frequency_cm-1": 1035, "symmetry": "A1g", "relative_intensity": null, "raman_active": true, "kinetic_energy": "O 73%, Si 27%", "motion": "stretches Si–O symmetrically"}, {"frequency_cm-1": 1035, "symmetry": "A2u (∥ c)", "relative_intensity": 0, "raman_active": false, "kinetic_energy": "O 80%, Si 20%", "motion": "stretches Si–O"}, {"frequency_cm-1": 1046, "symmetry": "Eg", "relative_intensity": null, "raman_active": true, "kinetic_energy": "O 85%", "motion": "stretches Si–O"}, {"frequency_cm-1": 1071, "symmetry": "Eu (⊥ c)", "relative_intensity": 22, "raman_active": false, "kinetic_energy": "O 57%, Si 43%", "motion": "stretches Si–O"}, {"frequency_cm-1": 1081, "symmetry": "Eg", "relative_intensity": null, "raman_active": true, "kinetic_energy": "O 61%, Si 39%", "motion": "stretches Si–O"}, {"frequency_cm-1": 1095, "symmetry": "A1g", "relative_intensity": null, "raman_active": true, "kinetic_energy": "O 60%, Si 40%", "motion": "stretches Si–O antisymmetrically"}, {"frequency_cm-1": 1106, "symmetry": "A2u (∥ c)", "relative_intensity": 45, "raman_active": false, "kinetic_energy": "O 68%, Si 32%", "motion": "stretches Si–O"}]}, "structure": {"cell": {"a": 10.195, "c": 13.205}, "sites": [["Na", "6c", 0, 0, 0.2433], ["Na", "9d", 0.5, 0, 0.5], ["Na", "9e", 0.5, 0, 0], ["Sn", "3a", 0, 0, 0], ["Si", "18h", 0.1522, 0.8478, 0.5692], ["O", "18g", 0.2578, 0, 0.5], ["O", "18h", 0.0894, 0.9106, 0.099], ["O", "18h", 0.1125, 0.8875, 0.6761]], "relaxed_in": "r²SCAN", "starting_structure": "a calculated one from the Materials Project"}, "ground_state": {"method": "r²SCAN", "program": "dft", "energy_above_hull_meV_per_atom": 0, "magnetic_order": "none"}, "notes_on_the_results": {"notes": ["The Born charges, as means over directions and each element's atoms, are 1.08 for Na, 4.09 for Sn, 3.13 for Si and −1.75 for O. A line's dipole needn't follow from the mean Born charges, since their principal values run from −3.27 to −1.17 for O."]}, "run_times": {"this_property": ["r²SCAN DFPT Γ-point phonons, permittivity and Born charges with their ground state (33 atoms, 3×3×3 k-mesh, further k-points of its own for the field's response): 57 s on 16 vCPUs (AMD EPYC)."]}}